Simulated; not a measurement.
{"formula": "C16H10CdCl2N10S2", "space_group": "P-1", "property": "spin–orbit splittings at the band edges", "method": {"name": "r²SCAN with spin–orbit coupling", "program": "dft", "known_error": "In our tests on 11 semiconductors with no atom heavier than tellurium, r²SCAN's split-off energies were typically 5% under the measured ones (in Carrier and Wei, arXiv:cond-mat/0403409), while its gaps are usually too narrow, and its spin splittings have had only one test against measurement (Sakano et al., arXiv:1205.3005)."}, "notes": ["The bands, and so the gap, were made self-consistent with spin–orbit coupling, with no atom moved.", "The crystal has an inversion, which with time reversal keeps every level twofold, so no band's spins are split.", "Coordinates of k are in the reciprocal axes of the conventional cell.", "The remaining notes are on the crystal's structure and ground state.", "The gap in r²SCAN+rVV10 is typically 20 to 30% too narrow, by our tests."], "values": {"r²SCAN_gap_without_the_coupling_eV": 2.87, "r²SCAN_gap_with_the_coupling_eV": 2.87, "valence_top_at": "zone-boundary point k = (0.5, 0, −0.5)", "conduction_bottom_at": "zone-boundary point k = (0.5, −0.5, 0.5)", "valence_spin_splitting_meV": 0, "valence_spin_splitting_coefficient_α_eV_Å": 0, "conduction_spin_splitting_meV": 0, "conduction_spin_splitting_coefficient_α_eV_Å": 0}, "structure": {"cell": {"a": 5.709, "b": 7.663, "c": 12.187, "alpha": 107.05, "beta": 90.59, "gamma": 90.99}, "sites": [["Cd", "1a", 0, 0, 0], ["C", "2i", 0.0069, 0.1286, 0.2823], ["C", "2i", 0.0314, 0.394, 0.7127], ["C", "2i", 0.0689, 0.7914, 0.5085], ["C", "2i", 0.1655, 0.7196, 0.3127], ["C", "2i", 0.1673, 0.4044, 0.6207], ["C", "2i", 0.2198, 0.8158, 0.4258], ["C", "2i", 0.2993, 0.0348, 0.7726], ["C", "2i", 0.4993, 0.7625, 0.957], ["N", "2i", 0.1056, 0.9682, 0.8119], ["N", "2i", 0.1156, 0.8811, 0.626], ["N", "2i", 0.1226, 0.3149, 0.5122], ["N", "2i", 0.3125, 0.9855, 0.6601], ["N", "2i", 0.3229, 0.1848, 0.0708], ["H", "2i", 0.0789, 0.4727, 0.7996], ["H", "2i", 0.1696, 0.204, 0.287], ["H", "2i", 0.2774, 0.7309, 0.2438], ["H", "2i", 0.3736, 0.9035, 0.4479], ["H", "2i", 0.4309, 0.1201, 0.8283], ["S", "2i", 0.2532, 0.6905, 0.9972], ["Cl", "2i", 0.414, 0.547, 0.6488]], "relaxed_in": "r²SCAN+rVV10", "starting_structure": "a measured one from the Crystallography Open Database"}, "ground_state": {"method": "r²SCAN+rVV10", "program": "dft", "energy_above_hull_meV_per_atom": 308, "magnetic_order": "none"}, "notes_on_the_results": {"notes": ["Without the coupling, neither edge is a threefold level that lies clear of the other bands, so no split-off energy is given.", "The remaining notes are on the crystal's structure and ground state.", "Its volume ends 5% smaller than in the measured structure from which it began. The calculation leaves out thermal and zero-point expansion."]}, "run_times": {"this_property": ["r²SCAN single point, 2 runs (41 atoms): 12 s (24 k-points) and 17 s (90 k-points) on 16 vCPUs (AMD EPYC).", "r²SCAN single point with band energies, 3 runs (41 atoms, 24 k-points): from 19 s (bands at 67 k-points) to 26 s (bands at 45 k-points) on 16 vCPUs (AMD EPYC), summing to 65 s.", "r²SCAN+SOC single point with band energies (41 atoms, 24 k-points, with a search for the band edges over many further k-points): 38 s on 16 vCPUs (AMD EPYC).", "Together these used 35 vCPU-minutes."]}}